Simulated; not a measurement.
{"formula": "LaAcPa2O8", "space_group": "I-4m2", "property": "spin–orbit splittings at the band edges", "method": {"name": "r²SCAN with spin–orbit coupling", "program": "dft", "known_error": "In our tests on 11 semiconductors with no atom heavier than tellurium, r²SCAN's split-off energies were typically 5% under the measured ones (in Carrier and Wei, arXiv:cond-mat/0403409), while its gaps are usually too narrow, and its spin splittings have had only one test against measurement (Sakano et al., arXiv:1205.3005)."}, "notes": ["The bands, and so the gap, were made self-consistent with spin–orbit coupling, with no atom moved.", "Coordinates of k are in the reciprocal axes of the conventional cell.", "The remaining notes are on the crystal's structure and ground state.", "Few compounds of Pa have been made, so a missing competing phase is likelier than usual.", "Where empty 5f levels set the gap, that in r²SCAN can be far narrower than a hybrid functional's, and we haven't tested it against measurement.", "With spin–orbit coupling a gap in r²SCAN is usually too narrow, so it needn't be nearer the real one than the gap without."], "values": {"r²SCAN_gap_without_the_coupling_eV": 3.05, "r²SCAN_gap_with_the_coupling_eV": 2.93, "valence_top_at": "near k = (0.49, 0, 0.01)", "conduction_bottom_at": "near k = (0.5, 0, 0.46)", "valence_spin_splitting_meV": 7, "conduction_spin_splitting_meV": 2, "conduction_spin_splitting_coefficient_α_eV_Å": 0.05}, "structure": {"cell": {"a": 5.622, "c": 10.935}, "sites": [["La", "2a", 0, 0, 0], ["Ac", "2c", 0, 0.5, 0.25], ["Pa", "2b", 0, 0, 0.5], ["Pa", "2d", 0, 0.5, 0.75], ["O", "16j", 0.2221, 0.2531, 0.6236]], "relaxed_in": "r²SCAN", "starting_structure": "a calculated one from the Alexandria database"}, "ground_state": {"method": "r²SCAN", "program": "dft", "energy_above_hull_meV_per_atom": 50, "magnetic_order": "none"}, "notes_on_the_results": {"notes": ["Without the coupling, neither edge is a threefold level that lies clear of the other bands, so no split-off energy is given.", "Spins at the valence edge: the band's two branches lie 6.9 meV apart. The edge is a valley away from the k-points at which time reversal makes them meet, so it has no linear coefficient. Of such points the band comes nearest to the edge at the zone-boundary point k = (0.5, 0, 0.5), 41 meV lower, near which its branches part by 2αk, with α of 0.10 eV Å along [0 1 0] and next to nothing across it.", "Spins at the conduction edge: the band's two branches lie 2.3 meV apart. The edge lies 0.024 Å⁻¹ from the zone-boundary point k = (0.5, 0, 0.5), where time reversal makes them meet, and under 1 meV lower than the band there. Near that point they part by 2αk, with a linear coefficient α of 0.05 eV Å roughly along [1 0 −1], under 0.05 along [0 1 0], and next to nothing at right angles to both. The spins mix Rashba's pattern with Dresselhaus's. Their component along any one axis makes up at most 77% of their squared length, with each direction of k weighted by its splitting squared. The points that are equivalent to it, or nearly, have other axes, and over them all the share is 41%. Rashba's pattern makes up 74% of the spins' squared length, with the same weights."]}, "run_times": {"this_property": ["r²SCAN+SOC single point with band energies (12 atoms, 75 k-points, with a search for the band edges over many further k-points): 95 s on 16 vCPUs (Intel Xeon)."]}}